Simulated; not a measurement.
{"formula": "Zr5Ir6In", "space_group": "Immm", "property": "orbital make-up of the electronic states", "method": {"name": "r²SCAN, with Löwdin's projections of the states", "program": "our DFT code", "known_error": "In our tests on 61 crystals, our DFT code and VASP agreed within 0.05 eV on a centre and 1 point on a share nine times in ten, but another choice of orbitals often changes a share by 10 to 60% of itself, and typically moves a centre by 0.1 eV, or by 0.3 for an early metal's d and 0.7 for a metal's p."}, "notes": ["Our DFT code projects the states on free atoms' orbitals, made orthogonal by Löwdin's method, and our own script averages over energy, so counts and shares are approximate.", "A shell's centre is the mean energy of the middle 80% of its filled states, over all its element's atoms, and its marks are the means around their 10% and 90% points. Its count includes its share of the bonds, so a formally empty shell has one too.", "Energies are from the Fermi level, and states are counted down to −12 eV, or −17 for Zr 4d, In 5s and In 5p. A shell may have gaps between its marks, so its centre is a mean and needn't be a level. Weight in a distant band can pull a mark far out, and the centre too.", "Densities of states are of both spins, and are converged to about 5%, except beside narrow peaks and in dips. Those at the Fermi level are averaged over about 0.1 eV, so beside a steep edge they take in its tail.", "The rest of the states lies in shells that aren't named, such as most elements' outer s, or in no orbital, as between the atoms. Most metals' empty p shells aren't projected on, so their neighbours' counts and shares take in part of that weight.", "These states are calculated without spin–orbit coupling, which would split In 5p and Ir 5d."], "structure": {"cell": {"a": 4.376, "b": 7.321, "c": 13.118}, "sites": [["Zr", "2a", 0, 0, 0], ["Zr", "4i", 0, 0, 0.3329], ["Zr", "4j", 0.5, 0, 0.1601], ["Ir", "4h", 0, 0.2435, 0.5], ["Ir", "8l", 0, 0.255, 0.169], ["In", "2d", 0.5, 0, 0.5]], "relaxed_in": "r²SCAN", "starting_structure": "a calculated one from the Alexandria database"}, "values": {"filled_shells": {"Zr 4d": {"electrons_per_atom": 2.9, "centre_eV": -3.21, "lower_mark_eV": -5.4, "upper_mark_eV": -0.5}, "Ir 5d": {"electrons_per_atom": 8.0, "centre_eV": -3.23, "lower_mark_eV": -4.9, "upper_mark_eV": -1.6}, "In 5s": {"electrons_per_atom": 1.2, "centre_eV": -6.97, "lower_mark_eV": -8.8, "upper_mark_eV": -1.4}, "In 5p": {"electrons_per_atom": 2.4, "centre_eV": -4.02, "lower_mark_eV": -6.5, "upper_mark_eV": -0.7}}, "states_at_the_fermi_level_per_eV_per_atom": 0.62, "mean_states_per_eV_per_atom_in_ranges_from_the_fermi_level": {"−1.5 to 0 eV": 0.49, "−0.3 to 0 eV": 0.52, "0 to 0.3 eV": 0.52, "0 to 1.5 eV": 0.82}, "shares_at_the_fermi_level_percent": {"Zr 4d": 55, "Ir 5d": 27, "In 5p": 6, "In 5s": 1, "the rest": 11}, "states_at_the_fermi_level_per_eV_per_atom_of_its_element": {"Zr 4d": 0.82, "Ir 5d": 0.33, "In 5s": 0.062, "In 5p": 0.47}}, "ground_state": {"method": "r²SCAN", "program": "our DFT code", "energy_above_hull_meV_per_atom": 73, "magnetic_order": "none"}, "notes_on_the_results": {"notes": ["Within 1.5 eV of the Fermi level the density of states, per eV and atom and averaged over about 0.1 eV, is highest (1.09) at +0.80 eV. Within 1.5 eV of the Fermi level it is lowest (0.39) at −0.70 eV."]}, "run_times": {"this_property": ["Our DFT code, r²SCAN single point with density of states (12 atoms, 9×9×9 k-mesh, 16×16×16 k-mesh for the density of states): 1.9 min on 16 vCPUs (Intel Xeon)."]}}